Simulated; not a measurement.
{"formula": "Pd5Au6Bi", "space_group": "Immm", "property": "Bader charges", "method": {"name": "r²SCAN, with Bader's analysis of the density", "program": "our DFT code", "known_error": "In our tests on over 100 crystals, our DFT code's and VASP's mean charges of an element differed by 0.01 e in the median, and by about 0.3 e at most, in perchlorates, where our DFT code's match a calculation with all the electrons."}, "notes": ["Sites are numbered by element in the order of the structure's list, and are given only where an element's atoms differ by 0.05 e or more.", "A Bader charge is not an oxidation state: in a salt it's usually smaller, and in an alloy it also counts how the atoms share the space.", "Our own script averages the atoms' charges, and gives any maximum of the density on a bond between two like atoms of a non-metal or metalloid to those atoms.", "Electrons between the atoms, as in an electride, count as an atom's unless the density has a maximum there.", "The values leave out spin–orbit coupling."], "structure": {"cell": {"a": 4.174, "b": 8.155, "c": 12.086}, "sites": [["Pd", "2a", 0, 0, 0], ["Pd", "4i", 0, 0, 0.3446], ["Pd", "4j", 0.5, 0, 0.1769], ["Au", "4h", 0, 0.2773, 0.5], ["Au", "8l", 0, 0.234, 0.1711], ["Bi", "2d", 0.5, 0, 0.5]], "relaxed_in": "r²SCAN", "starting_structure": "a calculated one from the Alexandria database"}, "values": {"mean_charges_e": {"Pd": 0.02, "Au": -0.15, "Bi": 0.8}, "charges_of_unlike_sites_e": {"Pd1": 0.06, "Pd2": -0.04, "Pd3": 0.07}, "mean_basin_volumes_Å3": {"Pd": 15.7, "Au": 18.1, "Bi": 18.6}}, "ground_state": {"method": "r²SCAN", "program": "our DFT code", "energy_above_hull_meV_per_atom": 46, "magnetic_order": "none"}, "run_times": {"this_property": ["Our DFT code, r²SCAN single point with Bader charges (12 atoms, 432 k-points): 37 s on 4 vCPUs (AMD EPYC)."]}}